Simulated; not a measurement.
{"property": "XPS core-level shifts at a defect", "host": "4H-SiC", "formula": "SiC", "space_group": "P6_3mc", "defect": "Mg on a site of Si next to an interstitial O", "symbol": "Mg_Si–O_i(0)", "charge": 0, "series": ["Core-level shifts of O in 4H-SiC", "Core-level shifts of Mg in 4H-SiC"], "method": "Every value is calculated by DFT, and not measured, in the plane-wave PAW program VASP 6.6.1. The cell has 160 sites, on a lattice from r²SCAN in our DFT code, with one mean-value k-point, a cutoff of 410 eV and the PAW files C, Mg_GW, O and Si_GW. The start is the lowest state of this charge in an earlier search of many sites, shapes and spins, in r²SCAN and HSE06. Its relaxation is in the meta-GGA r²SCAN, as a closed shell. That state's bonds, charges and core levels are used to choose at most three atoms, within 5.5 Å of the defect. On that structure, r²SCAN, the screened hybrid HSE06 and the GGA PBEsol give each one's binding energy as the difference of two total energies (ΔSCF), without and with a whole core hole. Its electron leaves the cell, the valence electrons relax, and the atoms and the other core electrons are held. The hole has no spin, and there is no spin–orbit coupling. Such an energy holds a constant of the PAW file, so only its shift is given, from a reference in the same supercell. Our own code aligns each cell with the perfect one by its far atoms' core levels, and takes out the potential of a charged defect's images, as Kumagai and Oba's point charges (Phys. Rev. B 89, 195205) in the crystal's calculated static permittivity. Bader charges are from critic2, with the smooth valence density summed in the whole density's basins, so they can differ from all-electron ones. The warm-ups start from neutral atoms' density, which in a charged cell draws a harmless warning from VASP's mixer (BRMIX).", "definitions": "A positive shift is to a higher binding energy. It's that between two peaks of one sample, with one Fermi level, in the limit of few defects. A defect that moves the Fermi level also moves all the peaks together, which isn't counted. A charged defect's own potential is counted, with no screening by free carriers or by a nearby defect of the other sign. The initial-state part is from the Kohn–Sham core level in the ground state, and the screening part is the rest, which is negative where the electrons screen the hole better than at the reference. The final state is the one that an SCF with a closed shell reached, and there are no satellites, widths or intensities. Few atoms lie beside a dilute defect, so a shift doesn't show that its peak could be seen. A small v is a vacancy.", "lab_check": "This method missed its lab check, whose mark was a mean miss of 25%. On 36 shifts of a host's atom with one or two known bonds changed, r²SCAN's mean miss was 0.63 eV, or 56% of the measured shifts' mean size (59% in HSE06 and 52% in PBEsol). Of the 34 that were measured at 0.3 eV or more, it gave 33 the right sign and 1 almost no shift, but it gave the smaller shift of Si–H in silicon the wrong sign. All are lines of O, C, Si, Ge or As, so no metal's line was checked, and none was measured at a lone defect in a bulk crystal. They are of the same bond at a surface, at an interface or in a film, where its strain, screening and charge differ. Our shift was too large in 13 of the 14 where our defect was charged (mostly O–H), and too small in 15 of the 22 where it was neutral. On 6 shifts between two forms of a guest, mostly in heavily doped or implanted samples, r²SCAN's mean miss was 2.55 eV (89%), with every sign right. Most of that miss is from two shifts in SiO₂ between forms of opposite charge, which it made about 2.5 times too large.", "known_error": "In our tests in r²SCAN, a cell about twice as large moved 35 shifts at 16 charged defects by a mean 0.02 eV (1.5% of their mean size) and at most 0.08, and 12 shifts at 6 neutral ones by a mean 0.04 eV (6%) and at most 0.15, at a deep defect in silicon. A cutoff of 600 eV with harder PAW files for the light elements moved 20 shifts by a mean 0.01 eV (0.7%). Like atoms' core levels in the perfect cells differ by up to 0.04 eV, and mostly by under 0.01, so a shift of under 0.1 eV means little. Searching 61 defects again, with three times the random moves, found a lower state at 7 of their 183 stable charges (4%).", "notes": ["In our test on one pair of gas molecules, the frozen core of this PAW file for Mg made the Mg 2p shift 13% larger than all-electron ΔSCF's in PySCF."], "lines": [{"line": "O 1s", "atom": "O1", "which": "the defect's own O", "neighbours_in_r²SCAN": "1 C at 1.32 Å, 1 Si at 1.67 Å and 1 Mg at 1.97 Å", "Bader_charge_in_r²SCAN_e": -1.46, "against": "the line of O_C(+2) in the same crystal", "note": "With the hole the far atoms feel only part of the charge that they do of a hole in the perfect crystal (54% in r²SCAN, 55% in HSE06 and 54% in PBEsol). So some charge may have fallen towards that hole, or another final state may lie close by, and this shift is less sure.", "shift_eV": {"r²SCAN": -1.13, "HSE06": -0.93, "PBEsol": -1.06}, "agreement_between_methods": "The three methods agree on the sign. They span 0.20 eV, or 19% of their mean size.", "parts_in_r²SCAN_eV": {"initial_state": -1.65, "screening": 0.52}, "alignment_and_images_included_in_r²SCAN_eV": -0.66, "reference_sites_in_r²SCAN": [{"neighbours": "4 Si at 2.00 to 2.02 Å", "Bader_charge_e": -1.66}]}, {"line": "Mg 2p", "atom": "Mg2", "which": "the defect's own Mg", "neighbours_in_r²SCAN": "1 O at 1.97 Å and 4 C at 2.03 to 2.41 Å", "Bader_charge_in_r²SCAN_e": 1.57, "against": "the line of Mg_Si(-2) in the same crystal", "shift_eV": {"r²SCAN": 1.66, "HSE06": 1.68, "PBEsol": 1.6}, "agreement_between_methods": "The three methods agree on the sign. They span 0.08 eV, or 5% of their mean size.", "parts_in_r²SCAN_eV": {"initial_state": 1.63, "screening": 0.03}, "alignment_and_images_included_in_r²SCAN_eV": 0.71, "reference_sites_in_r²SCAN": [{"neighbours": "4 C at 2.08 to 2.10 Å", "Bader_charge_e": 1.56}]}, {"line": "C 1s", "atom": "C3", "which": "the C whose bonds the defect changes most, or one of several such, which is on or near a site of its own, 1.3 Å from the nearest part of the defect", "neighbours_in_r²SCAN": "1 O at 1.32 Å, 2 Si at 1.83 to 1.84 Å and 1 Mg at 2.41 Å", "Bader_charge_in_r²SCAN_e": -0.64, "against": "the line of C on the same kind of site in the perfect crystal", "no_value": {"r²SCAN": "With the core hole, the far atoms feel about half of the usual charge or less, by a rough test of ours. So unless a filled defect level is only polarised, the valence band may have given the defect much of an electron, leaving a hole spread over the cell, whose energy this cell can't give."}}], "structure_in_r²SCAN": {"shape": "One O lies 0.78 Å from a 4-fold site of C, with 1 C at 1.32 Å, 1 Si at 1.67 Å and 1 Mg at 1.97 Å. One Mg lies on a 4-fold site of Si, with 1 O at 1.97 Å and 4 C at 2.03 to 2.41 Å. Those two atoms are 1.97 Å apart. Of the host's other atoms, these have drawn apart: Si–C from 1.90 to 2.67 Å. The site of C that holds C and O is of kind 1 of 2, which has 4 Si at 1.88 to 1.90 Å in the perfect crystal. The site of Si that holds Mg is of kind 1 of 2, which has 4 C at 1.88 to 1.89 Å in the perfect crystal.", "largest_force_eV_per_Å": 0.02, "nearest_and_most_shifted_atoms": {"columns": "atom, x, y and z (Å from the defect's middle), Bader charge (e), and initial-state shift (eV; C 1s, Mg 2p, O 1s and Si 2p) from its own site in the perfect crystal, or for one of the defect's own atoms from its reference", "rows": ["O1 0.002 -0.768 -0.617 -1.46 -1.65", "Mg2 -0.002 0.769 0.617 +1.57 +1.63", "C3 -0.004 -1.630 0.387 -0.64 +2.95", "Si4 -0.009 -1.154 -2.243 +2.83 +0.56", "C5 -1.737 1.533 -0.104 -2.73 -1.15", "C6 1.732 1.536 -0.104 -2.72 -1.15", "C7 -0.002 0.449 2.678 -2.59 -0.19", "C8 -0.006 0.627 -2.655 -2.73 -0.21", "Si9 1.682 -2.237 0.780 +2.75 +0.03", "Si10 -1.690 -2.255 0.768 +2.75 +0.05", "C11 1.527 -2.124 -2.567 -2.74 +0.21", "C12 -1.543 -2.132 -2.567 -2.74 +0.23", "Si13 -1.572 3.203 0.593 +2.75 -0.29", "Si14 1.573 3.209 0.591 +2.75 -0.32", "Si15 -0.002 2.277 3.139 +2.71 +0.03", "Si16 1.568 1.453 -1.921 +2.74 -0.29", "Si17 -1.578 1.454 -1.920 +2.74 -0.30", "C18 1.541 -3.931 0.003 -2.68 +0.33", "C19 -1.559 -3.958 0.004 -2.69 +0.31"]}, "references": {"Mg_Si(-2)": "One Mg lies on a 4-fold site of Si, with 4 C at 2.08 to 2.10 Å. The site of Si that holds Mg is of kind 1 of 2, which has 4 C at 1.88 to 1.89 Å in the perfect crystal.", "O_C(+2)": "One O lies on a 4-fold site of C, with 4 Si at 2.00 to 2.02 Å. The site of C that holds O is of kind 1 of 2, which has 4 Si at 1.88 to 1.90 Å in the perfect crystal."}, "primitive_cell_Å": ["3.0779 0.0000 0.0000", "-1.5390 2.6655 0.0000", "0.0000 0.0000 10.0772"], "supercell_matrix": [[0, 4, 0], [2, -1, -1], [-5, -2, 0]], "nearest_image_Å": 12.3}, "run_times": ["r²SCAN relaxation in VASP, with core levels and a triplet's single point, 3 runs (160 to 161 atoms): 726 to 1,002 s each on 16 vCPUs (AMD EPYC, Intel Xeon).", "r²SCAN relaxation of the perfect cell in VASP, with core levels and Bader charges (160 atoms): 369 s on 16 vCPUs (AMD EPYC).", "r²SCAN single point in VASP, and its Bader charges in critic2, 4 runs (160 to 161 atoms): 202 to 310 s each on 16 vCPUs (AMD EPYC, Intel Xeon).", "r²SCAN single points without a core hole and with each, in VASP, from a semilocal warm-up, 4 runs (160 to 161 atoms): 382 to 1,103 s each on 16 vCPUs (AMD EPYC).", "HSE06 single point without a core hole, in VASP, from a semilocal warm-up, 4 runs (160 to 161 atoms): 651 to 812 s each on 16 vCPUs (AMD EPYC, Intel Xeon).", "HSE06 single point with a core hole, in VASP, from a semilocal warm-up, 6 runs (160 to 161 atoms): 441 to 757 s each on 16 vCPUs (AMD EPYC, Intel Xeon).", "PBEsol single points without a core hole and with each, in VASP, from a semilocal warm-up, 4 runs (160 to 161 atoms): 113 to 249 s each on 16 vCPUs (AMD EPYC).", "PBEsol single point without a core hole, in VASP, from a semilocal warm-up (160 atoms): 72 s on 16 vCPUs (AMD EPYC)."]}